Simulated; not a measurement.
{"formula": "Cs2SO4", "space_group": "Pnma", "property": "relaxed structure and ground state", "method": {"name": "PBE", "program": "dft", "in_general": "The crystal is relaxed with density functional theory in a plane-wave PAW code, using PBE, a GGA functional, with spin. DFT starts from a learned potential's guess (PET-MAD or PET-OMat) where that lies near the starting structure, and from the starting structure too where the guess goes far. A few collinear magnetic orders are tried wherever a moment survives, and the relaxation keeps the starting symmetry unless such an order lowers it. All this is at 0 K, for perfectly ordered crystals, without zero-point energy, spin–orbit coupling, a Hubbard U or long-range dispersion forces."}, "values": {"volume_Å3_per_atom": 21.49, "density_g_per_cm3": 3.99, "formation_energy_eV_per_atom": -1.859, "band_gap_eV": 4.99, "least_direct_gap_eV": 4.99, "magnetic_order": "none"}, "structure": {"cell": {"a": 8.482, "b": 6.344, "c": 11.183}, "sites": [["Cs", "4c", 0.0081, 0.25, 0.1959], ["Cs", "4c", 0.3298, 0.25, 0.9103], ["S", "4c", 0.2612, 0.25, 0.5834], ["O", "4c", 0.204, 0.25, 0.4557], ["O", "4c", 0.4376, 0.25, 0.5869], ["O", "8d", 0.1992, 0.0564, 0.6453]], "relaxed_in": "PBE", "starting_structure": "a measured one from the Crystallography Open Database", "before_relaxation": {"space_group": "Pnma", "cell": {"a": 8.239, "b": 6.256, "c": 10.937}, "sites": [["Cs", "4c", 0.0112, 0.25, 0.2015], ["Cs", "4c", 0.323, 0.25, 0.9094], ["S", "4c", 0.2594, 0.25, 0.5827], ["O", "4c", 0.2023, 0.25, 0.4546], ["O", "4c", 0.4374, 0.25, 0.5867], ["O", "8d", 0.1961, 0.0576, 0.6446]]}}, "measured": ["Measured at an unlisted temperature: a = 8.239 Å, b = 6.256 Å and c = 10.937 Å (Weber et al., Journal of Physics: Condensed Matter 1, 8543, 1989; COD 1530987). The relaxed volume is 6.8% larger. In the measured cell, the relaxed fractional coordinates put every atom within 0.07 Å of its measured place."], "notes_on_the_results": {"notes": ["Relaxed Cs₂SO₄: space group Pnma, 28 atoms in the primitive cell, 21.49 Å³ per atom, 3.99 g/cm³", "Neighbours: Cs1 has 9 O at 3.09 to 3.43 Å. Cs2 has 11 O at 3.22 to 3.73 Å [2 more O at 4.37 Å]. S has 4 O (3 at 1.50 and 1 at 1.51 Å). O1 has 1 S at 1.51 Å and 5 Cs at 3.09 to 3.51 Å. O2 has 1 S at 1.50 Å and 5 Cs at 3.22 to 3.73 Å. O3 has 1 S at 1.50 Å and 5 Cs at 3.17 to 3.42 Å. The shortest Cs–S distance is 3.66 Å.", "Formation energy: −1.859 eV per atom, from bcc Cs (space group Im-3m), orthorhombic S₈ (space group Fddd) and O₂ molecules.", "Magnetism: no moments survive from a start with parallel spins.", "Band gap (PBE): 4.99 eV, direct, at Γ. The valence bands are as high at a point near k = (0, 0.27, 0), to within 0.01 eV. Here k is in the reciprocal axes of the conventional cell."]}, "run_times": {"this_calculation": ["PBE single point, 2 runs (28 atoms): 20 s (72 k-points) and 61 s (24 k-points, spin-polarised) on 4 vCPUs (AMD EPYC).", "PBE relaxation (28 atoms, 24 k-points, 7 steps): 30 s on 16 vCPUs (AMD EPYC).", "PBE single point with band energies (28 atoms, 18 k-points, bands at 55 k-points): 11 s on 16 vCPUs (AMD EPYC).", "PBE single point with band energies (28 atoms, 18 k-points, bands at 11 k-points): 19 s on 4 vCPUs (AMD EPYC).", "Together these used 18 vCPU-minutes."]}}